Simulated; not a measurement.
{"formula": "CaZnOS", "space_group": "P6_3mc", "property": "point defect", "of": {"defect": "Zn vacancy"}, "method": {"name": "r²SCAN supercell at one k-point, searched from several starting structures in PBEsol, corrected for its size, and set against HSE06's band edges", "program": "VASP 6.6.1, with our DFT code for the band edges and the permittivity, and pydefect 0.10.1 for the correction", "known_error": "This sort of defect wasn't checked systematically, but donors' levels deeper than 0.1 eV were 0.4 eV from measured ones on average, and anion vacancies' 0.6 eV, and localised holes were up to 0.8 eV too deep; formation energies were 0.5 eV off for Schottky and Frenkel pairs, nearly all in halides, and a like calculation of neutral oxygen vacancies was 0.8 eV off."}, "notes": ["The remaining notes are on the crystal's structure and ground state.", "The gap in r²SCAN is typically 20 to 30% too narrow, by our tests."], "caution": "Some of these results are doubtful; see the notes after them.", "structure": {"cell": {"a": 3.75, "c": 11.333}, "sites": [["Ca", "2b", "1/3", "2/3", 0], ["Zn", "2a", 0, 0, 0.229], ["O", "2a", 0, 0, 0.0616], ["S", "2b", "1/3", "2/3", 0.3107]], "relaxed_in": "r²SCAN", "starting_structure": "a calculated one from the Materials Project"}, "values": {"host_band_gap_eV": 4.04, "stable_charges": [4, 3, 2, 0, -1, -2], "transition_levels": [{"charges": "+4/+3", "above_valence_band_eV": 0.07, "below_conduction_band_eV": 3.97}, {"charges": "+3/+2", "above_valence_band_eV": 0.3, "below_conduction_band_eV": 3.74}, {"charges": "+2/0", "above_valence_band_eV": 0.78, "below_conduction_band_eV": 3.27}, {"charges": "0/-1", "above_valence_band_eV": null, "below_conduction_band_eV": null}, {"charges": "-1/-2", "above_valence_band_eV": 1.71, "below_conduction_band_eV": 2.33, "kind": "hole localised at the defect"}], "formation_energy_with_fermi_level_at_valence_band_top_eV": {"+4": 1.11, "+3": 1.18, "+2": 1.49, "+1": 2.6, "0": 3.04, "-1": 4.15, "-2": 5.86}, "formation_energy_with_fermi_level_in_mid_gap_eV": 1.82, "growth_for_these_energies": {"favours_the_defect": "most", "chemical_potentials_from_elements_at_0_K_eV": {"Zn": -1.12}, "in_equilibrium_with": ["the phases into which the crystal would decompose, in its place", "solid CaO from the Materials Project", "solid ZnS from the Materials Project", "solid CaS from the Materials Project", "solid CaSO₄ from the Materials Project"]}, "opposite_growth": {"chemical_potentials_from_elements_at_0_K_eV": {"Zn": 0.0}, "in_equilibrium_with": ["the phases into which the crystal would decompose, in its place", "elemental Zn"], "adds_to_formation_energy_eV": 1.12}, "unpaired_electrons": {"+4": 0, "+3": 1, "+2": 0, "0": 0, "-1": 1, "-2": 0}, "capture_of_a_carrier": {"charge_before": -1, "captures": "electron", "zero_phonon_line_eV": 2.33, "relaxation_energy_eV": 0.64, "mean_phonon_energy_meV": 40, "huang_rhys_factor": 16.1, "classical_barrier_to_nonradiative_capture_eV": 1.11, "emission_peak_if_radiative_eV": 1.69, "emission_width_at_300_K_eV": 0.47}}, "ground_state": {"method": "r²SCAN", "program": "our DFT code", "energy_above_hull_meV_per_atom": 5, "magnetic_order": "none"}, "notes_on_the_results": {"notes": ["Charges from +4 to −2 were calculated, in a supercell of 56 atoms whose images lie 9.9 Å apart. There, at one mean-value k-point, away from Γ, VASP relaxed 27 defect structures with PBEsol, and then, with r²SCAN, the best at each charge that the defect held. A relaxation stops, often at its first step in the second functional, once it is predicted to gain under 4 meV more in the first or 8 meV in the second, and that gain is counted. One that runs out of steps may have up to 50 meV left. The size correction (after Kumagai and Oba) uses a static permittivity of 10.3.", "Aligned by the mean electrostatic potential, HSE06's valence-band top lies 0.49 eV below r²SCAN's, and its conduction-band bottom 0.15 eV above r²SCAN's, whose gap is 3.40 eV with the supercell's settings. Unless it is said below, a deep level stays put while those edges move, so its depth changes by that edge's shift.", "The level (+2/0) takes more than one electron at once (negative U), and there the charge +1 lies 0.34 eV higher. The level (0/−1) isn't settled, since if the localised hole comes out too deep, it comes out too near the valence band. The crossing (0/−2) doesn't depend on that, and lies 1.41 eV above the valence-band top. At the level (−1/−2) the hole is localised on a single O (one with 3 Ca neighbours). Its energy is taken from the orbital that it empties, in the distorted cell with that orbital filled, since r²SCAN would spread it out, and moves with the valence-band top from r²SCAN to HSE06.", "At a charge of −2, its nearest O (at first 1.90 Å away) moves about 0.25 Å outwards. At a charge of 0, one S atom nearby moves 1.0 Å towards the site, and then has 1 O at 1.69 Å. At a charge of +2, one S atom nearby moves 2.0 Å, into the empty site, and then has 1 O at 1.63 Å and 1 S at 2.08 Å. At a charge of +3, with one unpaired electron and 74% of the atoms' spin on two S, one S atom nearby moves 2.2 Å, into the empty site, and then has 1 O at 1.57 Å and 1 S at 2.04 Å. At a charge of +4, one S atom nearby moves 2.3 Å, into the empty site, and then has 1 O at 1.54 Å and 2 S at 2.08 Å. At a charge of −1 the defect has the localised hole. 85% of its orbital is on one O. The O's 3 bonds to Ca, of 2.14 Å, lengthen by 0.15 Å.", "These energies put the crystal 5 meV per atom above its competing phases of other formulas, which is within the functional's error, so it is taken as level with them, which narrows the chemical potentials' range or fixes them.", "At a charge of −1 the defect can capture an electron from the conduction-band bottom, which frees 2.33 eV. The atoms then move, by 1.9 amu^½ Å in mass-weighted distance, and give 0.64 eV to phonons, so the emission peaks at 1.69 eV. Of that relaxation, 0.16 eV is the correction for the cell's size, mostly for the ions' polarisation beyond it. The motion and its forces are only those within the cell. By the forces that set off that motion, the phonons' mean energy is 40 meV, and so the Huang–Rhys factor is 16. That makes the band 0.38 eV wide at half its height in the cold, and 0.47 eV at 300 K. The two states' parabolas cross 1.1 eV up, which is the classical barrier to capture without light. Any error in HSE06's gap passes into these energies. Stiff modes rule the phonons' mean energy, so the Huang–Rhys factor is a lower bound. In our tests in GaN, this method's emission peaks were 0.15 to 0.9 eV too low.", "At a charge of 0 or above, the vacancy's holes can bond the anions around it in many ways. So further starting structures brought those anions together, or moved one towards the empty site. The most promising new structures, if any, were also relaxed in r²SCAN, and count where it finds them clearly lower. A still lower one isn't ruled out. That near the valence-band top, and at so high a charge, (+4/+3) may not lie in the gap at all, given the error of the correction for the cell's size.", "These numbers aren't settled, and are only for information. Counted from the valence-band top, the runs put the level (0/−1) at 1.12 eV.", "O₂ is taken as no richer than at 1000 K and 1 bar, and all else is at 0 K. With the Fermi level less than 1.11 eV below the conduction-band bottom its energy is below zero, so it would form until it had pushed the Fermi level back.", "The size correction reaches 2.6 eV, so the energy at a charge of +4 is less sure. The level (+4/+3) lies inside r²SCAN's own valence band, and would leave the gap if it moved with that edge to HSE06's. The level (+3/+2) lies inside r²SCAN's own valence band, and would leave the gap if it moved with that edge to HSE06's. The charges +3 and −1 are stable by 0.30 eV at most, which is within this method's error, so they may not all be stable. At a charge of +4 it has in effect become S on Zn's site beside a vacancy of S. No barrier to that change was calculated, so a plain vacancy may persist, with other levels. Only the nearest neighbours are listed, so longer bonds may be left out. HSE06 often makes so wide a gap too narrow, by a few tenths of an eV or, in the widest, by over 2 eV, so levels may lie further from one edge or both than is given, and one just inside the true gap may be missed. The edges' error also passes into the formation energies of charged states, and of those with a shallow or localised carrier."]}, "run_times": {"this_property": ["Our DFT code, r²SCAN single point (8 atoms, 72 k-points): 8 s on 4 vCPUs (Intel Xeon Platinum 8223CL).", "Our DFT code, HSE06 single point (8 atoms, 50 k-points): 16 s on 16 vCPUs (Intel Xeon).", "Our DFT code, r²SCAN single point with band energies (8 atoms, 192 k-points, bands at 4 k-points): 11 s on 4 vCPUs (Intel Xeon).", "Our DFT code, r²SCAN DFPT Γ-point phonons, permittivity and Born charges with their ground state (8 atoms, 72 k-points, further k-points of its own for the field's response): 42 s on 4 vCPUs (AMD EPYC).", "pydefect, finite-size charge corrections, 36 runs: 2 to 5 s each on 4 vCPUs, summing to 1.8 min.", "Its runs, timed or not, include those on the perfect crystal, and any on an element, but not those behind its hull of competing phases."]}}